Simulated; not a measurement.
{"formula": "Mn3Sb", "space_group": "Pm-3m", "property": "Bader charges", "method": {"name": "r²SCAN, with Bader's analysis of the density", "program": "our DFT code", "known_error": "In our tests on over 100 crystals, our DFT code's and VASP's mean charges of an element differed by 0.01 e in the median, and by about 0.3 e at most, in perchlorates, where our DFT code's match a calculation with all the electrons."}, "notes": ["Sites are numbered by element in the order of the structure's list, and are given only where an element's atoms differ by 0.05 e or more.", "A range is over the atoms of one site, which the magnetic order or its distortion makes unlike.", "A Bader charge is not an oxidation state: in a salt it's usually smaller, and in an alloy it also counts how the atoms share the space.", "Our own script averages the atoms' charges, and gives any maximum of the density on a bond between two like atoms of a non-metal or metalloid to those atoms.", "Electrons between the atoms, as in an electride, count as an atom's unless the density has a maximum there.", "The values leave out spin–orbit coupling.", "The remaining notes are on the crystal's structure and ground state.", "r²SCAN can give a metal moments that are too large, or that the real one lacks, and can choose the wrong order.", "r²SCAN's large moments on Mn made several metals' volumes over 5% too large in our tests."], "caution": "The crystal's structure or ground state is in some doubt; see the notes after the results.", "structure": {"cell": {"a": 4.022}, "sites": [["Mn", "3c", 0, 0.5, 0.5], ["Sb", "1a", 0, 0, 0]], "relaxed_in": "r²SCAN", "starting_structure": "a calculated one from the Materials Project"}, "values": {"mean_charges_e": {"Mn": 0.3, "Sb": -0.91}, "charges_of_unlike_sites_e": {"Mn": {"from": 0.27, "to": 0.36}}, "mean_basin_volumes_Å3": {"Mn": 13.8, "Sb": 23.7}}, "ground_state": {"method": "r²SCAN", "program": "our DFT code", "energy_above_hull_meV_per_atom": 57, "magnetic_order": "ferrimagnetic"}, "notes_on_the_results": {"notes": ["The remaining notes are on the crystal's structure and ground state.", "The crystal lies 57 meV per atom above another structure of this formula, one built by analogy with a form of Mn₃As, in space group Cmcm.", "A non-collinear magnetic order, of which none was calculated, is likely to be lower.", "In its magnetic order, a distortion strains the crystal by up to 1.5%, which is averaged out in the structure that is given."]}, "run_times": {"this_property": ["Our DFT code, r²SCAN single point with Bader charges (4 atoms, 3,456 k-points, spin-polarised): 73 s on 4 vCPUs (AMD EPYC)."]}}